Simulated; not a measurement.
{"formula": "Cs4HBr2F", "space_group": "P2/m", "property": "Bader charges", "method": {"name": "r²SCAN+rVV10, with Bader's analysis of the density", "program": "our DFT code", "known_error": "In our tests on over 100 crystals, our DFT code's and VASP's mean charges of an element differed by 0.01 e in the median, and by about 0.3 e at most, in perchlorates, where our DFT code's match a calculation with all the electrons."}, "notes": ["A Bader charge is not an oxidation state: in a salt it's usually smaller, and in an alloy it also counts how the atoms share the space.", "Our own script averages the atoms' charges, and gives any maximum of the density on a bond between two like atoms of a non-metal or metalloid to those atoms.", "The remaining notes are on the crystal's structure and ground state.", "The gap in r²SCAN+rVV10 is typically 20 to 30% too narrow, by our tests."], "values": {"mean_charges_e": {"Cs": 0.82, "H": -0.76, "Br": -0.82, "F": -0.89}, "mean_basin_volumes_Å3": {"Cs": 39.5, "H": 20.2, "Br": 45.9, "F": 19.8}}, "structure": {"cell": {"a": 8.052, "b": 4.647, "c": 8.26, "beta": 108.9}, "sites": [["Cs", "2m", 0.2728, 0, 0.797], ["Cs", "2n", 0.2437, 0.5, 0.2041], ["H", "1a", 0, 0, 0], ["Br", "1f", 0, 0.5, 0.5], ["Br", "1g", 0.5, 0, 0.5], ["F", "1e", 0.5, 0.5, 0]], "relaxed_in": "r²SCAN+rVV10", "starting_structure": "a calculated one from the Alexandria database"}, "ground_state": {"method": "r²SCAN+rVV10", "program": "our DFT code", "energy_above_hull_meV_per_atom": 52, "magnetic_order": "none"}, "run_times": {"this_property": ["Our DFT code, r²SCAN+rVV10 single point with Bader charges (8 atoms, 140 k-points): 28 s on 4 vCPUs (Intel Xeon)."]}}